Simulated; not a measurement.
{"series": "on W(110), with half a layer of O in threefold hollows (2×1): MMe₃ dissociates at its bond to Me", "what_changes": "the central atom M", "about": "These values are gathered from the members' own records, and the series may have further members that aren't given here. A pair of members is compared in the methods that have both. The methods disagree on it if two put it in opposite orders, each by more than any stated margin, and it's otherwise too close to tell if one is within that margin. Signs are counted likewise. A percentage is null where the mean size is within the margin. Agreement between methods doesn't show that they're right.", "quantities": [{"quantity": "the adsorption energy, in eV", "methods_and_checks": ["Plane-wave PAW DFT on slabs in the DFT code, with no zero-point terms. A learned potential proposed the structures, r²SCAN+rVV10 converged them, and any other method is a single point on those. This sort of step missed our check against measurements. Against 10 barriers from the gas to the dissociation of H₂, CH₄ and NH₃ on elemental metals, derived from experiments, r²SCAN+rVV10 was off by 0.34 eV on average (55% of their mean size), and too low in 9. Of 24 differences over 0.3 eV between those cases, r²SCAN+rVV10 had the right sign in 24, and was off by 0.26 eV (35%) on average. Most of the references are for a rigid face, where ours relaxes. That of H₂ on Ru is on the way in from the gas, where ours is a later saddle. No precursor was checked. RPBE has no dispersion term, so can put a state that dispersion binds, as it does a large adsorbed molecule, far too high. The methods' agreement is therefore also counted without it."], "members": [{"member": "Al (monomer)", "note": "Its own record lists a doubt.", "r²SCAN+rVV10": -1.36, "rev-vdW-DF2": -1.1, "RPBE": 0.16}, {"member": "In", "note": "Its own record lists a doubt.", "r²SCAN+rVV10": -0.9, "rev-vdW-DF2": -0.66, "RPBE": 0.44}], "agreement": {"margin": 0.03, "all methods but RPBE": {"on_each_member's_sign": {"agree": 2, "disagree": 0}, "on_each_pair's_order": {"agree": 1, "disagree": 0}}, "all methods": {"on_each_member's_sign": {"agree": 0, "disagree": 2}, "on_each_pair's_order": {"agree": 1, "disagree": 0}}, "rev-vdW-DF2 against r²SCAN+rVV10": {"on_each_member's_sign": {"agree": 2, "disagree": 0}, "on_each_pair's_order": {"agree": 1, "disagree": 0}, "mean_difference": 0.25, "mean_absolute_difference_as_percent_of_the_mean_size": 22.1, "mean_absolute_difference_in_changes_between_members_as_percent_of_their_mean_size": 4.3}, "RPBE against r²SCAN+rVV10": {"on_each_member's_sign": {"agree": 0, "disagree": 2}, "on_each_pair's_order": {"agree": 1, "disagree": 0}, "mean_difference": 1.43, "mean_absolute_difference_as_percent_of_the_mean_size": 126.5, "mean_absolute_difference_in_changes_between_members_as_percent_of_their_mean_size": 39.1}}}, {"quantity": "the reaction energy, in eV", "methods_and_checks": ["Plane-wave PAW DFT on slabs in the DFT code, with no zero-point terms. A learned potential proposed the structures, r²SCAN+rVV10 converged them, and any other method is a single point on those. This sort of step missed our check against measurements. Against 10 barriers from the gas to the dissociation of H₂, CH₄ and NH₃ on elemental metals, derived from experiments, r²SCAN+rVV10 was off by 0.34 eV on average (55% of their mean size), and too low in 9. Of 24 differences over 0.3 eV between those cases, r²SCAN+rVV10 had the right sign in 24, and was off by 0.26 eV (35%) on average. Most of the references are for a rigid face, where ours relaxes. That of H₂ on Ru is on the way in from the gas, where ours is a later saddle. No precursor was checked. RPBE has no dispersion term, so can put a state that dispersion binds, as it does a large adsorbed molecule, far too high. The methods' agreement is therefore also counted without it."], "members": [{"member": "Al (monomer)", "note": "Its own record lists a doubt.", "r²SCAN+rVV10": -2.45, "rev-vdW-DF2": -2.13, "RPBE": -0.77}, {"member": "In", "note": "Its own record lists a doubt. On a finer k-mesh, r²SCAN+rVV10 gives -2.26 eV.", "r²SCAN+rVV10": -2.3, "rev-vdW-DF2": -1.98, "RPBE": -0.52}], "agreement": {"margin": 0.03, "all methods but RPBE": {"on_each_member's_sign": {"agree": 2, "disagree": 0}, "on_each_pair's_order": {"agree": 1, "disagree": 0}}, "all methods": {"on_each_member's_sign": {"agree": 2, "disagree": 0}, "on_each_pair's_order": {"agree": 1, "disagree": 0}}, "rev-vdW-DF2 against r²SCAN+rVV10": {"on_each_member's_sign": {"agree": 2, "disagree": 0}, "on_each_pair's_order": {"agree": 1, "disagree": 0}, "mean_difference": 0.32, "mean_absolute_difference_as_percent_of_the_mean_size": 13.5, "mean_absolute_difference_in_changes_between_members_as_percent_of_their_mean_size": 0.0}, "RPBE against r²SCAN+rVV10": {"on_each_member's_sign": {"agree": 2, "disagree": 0}, "on_each_pair's_order": {"agree": 1, "disagree": 0}, "mean_difference": 1.73, "mean_absolute_difference_as_percent_of_the_mean_size": 72.8, "mean_absolute_difference_in_changes_between_members_as_percent_of_their_mean_size": 66.7}}}]}